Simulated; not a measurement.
{"formula": "Hf3CuZn2", "space_group": "P4/mmm", "property": "optical response and colour of a metal", "method": {"name": "r²SCAN", "program": "dft", "known_error": "In our tests on 21 metals, its reflectance near 633 nm missed the measured one by 4 percentage points in the median, but by 19 to 28 in copper, TiN and AuAl₂, and in an earlier test by 38 in VN."}, "notes": ["The spectrum is that of independent particles, without local fields or spin–orbit coupling. The free electrons' damping isn't calculated, but taken as 0.1 eV. The transitions between bands are smeared by 0.1 eV, and their lifetimes, which would smooth peaks and dips, are left out.", "A reflectance is a flat surface's at normal incidence, and the colour is that of its mirror reflection in daylight. They and ε are means over polarisations. The film is free-standing and has that mean ε, and the sunlight is AM1.5G. The sphere is far smaller than the wavelength, and a value for a range is a mean over photon energy.", "These are the figures of the magnetic order that is given, and can change much with that order. The plasma energy and colour can be far off if the moments are false.", "The lowest plasmon is taken as the first energy at which ε₁ rises through zero with an ε₂ under 2, or under 5 if that zero is sharp. The strongest peak of energy loss can lie far higher. Over 8 eV ε₁ often grazes zero, so the plasmon can be many eV wide, and another zero could have counted. Its energy hasn't been tested against measurement."], "caution": "The crystal's structure or ground state is in some doubt; see the notes after the results.", "structure": {"cell": {"a": 3.269, "c": 9.752}, "sites": [["Hf", "1a", 0, 0, 0], ["Hf", "2g", 0, 0, 0.3387], ["Cu", "1d", 0.5, 0.5, 0.5], ["Zn", "2h", 0.5, 0.5, 0.1689]], "relaxed_in": "r²SCAN", "starting_structure": "a calculated one from the Alexandria database"}, "values": {"unscreened_plasma_energy_of_free_electrons_eV": 3.12, "least_unscreened_plasma_energy_over_polarisations_eV": 2.95, "polarisation_of_plasmon_and_onset": "none, as they are those of the mean ε", "lowest_plasmon_eV": 15.15, "interband_onset_eV": null, "reflectance_percent": {"450 nm": 52, "550 nm": 54, "633 nm": 54, "650 nm": 54}, "permittivity_at_633_nm": {"ε1": 3.6, "ε2": 24}, "interband_ε2": {"0.5 eV": 39, "0.75 eV": 33, "1 eV": 30, "1.25 eV": 26, "1.5 eV": 23, "2 eV": 24, "3 eV": 13, "5 eV": 9.5}, "colour_CIELAB": {"L*": 78, "a*": -1, "b*": 2, "C*": 2}, "sunlight_absorbed_by_an_opaque_piece_percent": 46, "daylight_through_a_10_nm_film_percent": 21, "width_of_hyperbolic_range_eV": 0.0, "absorption_of_a_small_sphere_in_water_um2_per_um3": {"400 to 700 nm": 15, "700 to 1350 nm": 4.8}, "mean_interband_ε2_from_800_to_2500_nm": 30}, "ground_state": {"method": "r²SCAN", "program": "dft", "energy_above_hull_meV_per_atom": 54, "magnetic_order": "ferromagnetic", "kind_of_order_is_decided_in_this_method": false}, "notes_on_the_results": {"notes": ["The free electrons' plasma energy is 3.12 eV (3.2 across c and 2.9 along c). The mean ε₁ first rises through zero at 0.59 eV, but with an ε₂ of 43 that is too damped to count as a plasmon. The lowest zero that is sharp, or has little loss, is the plasmon at 15.15 eV.", "The mean ε₂ of the transitions between bands is already over 1 at 0.3 eV, the lowest energy that is looked at, so no onset is given. A clear window, in which it stays under 1 just above the plasmon, is looked for only where the plasmon lies under 5 eV.", "The absorption of a small sphere of it in water has no strong, clear peak between 0.5 and 5 eV, but rises to 51 μm² per μm³ by 5 eV. The sphere's plasmon needs ε₁ near −3.5 and a small ε₂.", "From 6.95 eV to 7.10 eV, ε₁ is negative for one polarisation and positive for another, and that is the widest of several such stretches. But to count as hyperbolic it has to be larger in size than ε₂ in both, and no such range is 0.05 eV wide. Within that stretch it comes nearest at 7.02 eV, where ε is −0.14 + 5.4i across c and 0.14 + 5.4i along c.", "The remaining notes are on the crystal's structure and ground state.", "The magnetic order is undecided, since the lowest states are too close to rank with confidence. DFT often gives a metal weak moments that the real one lacks, so this one's may not be real."]}, "run_times": {"this_property": ["r²SCAN single point with independent-particle optics (6 atoms, 968 k-points, 484-point k-mesh for the optics, 109 bands, k·p interpolation between the k-points, spin-polarised): 2.1 min on 4 vCPUs (AMD EPYC)."]}}